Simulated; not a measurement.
{"material": "amorphous In₇₄Sn₂₆ oxide", "nominal_atomic_percent": {"In": 28.14, "O": 61.98, "Sn": 9.89}, "how_its_cells_were_made": "The learned potential PET-MAD-S 1.6 cooled 6 melts of about 100 atoms (starting temperature 3600 to 4100 K) at 79 to 260 K/ps, with its pressure corrected to DFT's, to 45% of their starting temperature, and then to 300 K in a few ps. VASP, in r²SCAN+rVV10 without spin, then relaxed each glass's atoms and volume at 0 K. Springs kept the hot anions from pairing. So fast a quench leaves more disorder than a real glass has, and the composition may really crystallise or unmix.", "cell": "Number 2 of 6. One cell's values scatter about the glass's.", "atoms_in_the_cell": {"In": 28, "O": 62, "Sn": 10}, "structure": {"method": "A learned potential's quench, last relaxed in r²SCAN+rVV10 by our DFT code.", "cubic_cell_side_angstrom": 10.937, "positions_angstrom": {"In": [[2.34, 10.46, 6.89], [7.19, 1.51, 10.34], [3.32, 1.27, 10.62], [10.71, 0.45, 5.05], [1.0, 10.46, 2.23], [10.72, 3.1, 7.16], [8.63, 10.62, 2.3], [0.15, 8.21, 4.31], [1.11, 6.98, 7.48], [9.27, 5.58, 9.03], [2.55, 2.31, 4.84], [5.38, 10.78, 5.25], [7.0, 7.12, 3.12], [3.17, 4.54, 7.8], [7.94, 2.38, 4.97], [5.21, 9.61, 9.11], [4.78, 1.66, 7.86], [10.65, 2.58, 2.74], [9.57, 5.41, 4.32], [10.74, 1.52, 10.58], [3.15, 7.26, 0.15], [2.72, 4.1, 2.1], [8.19, 4.32, 0.99], [1.88, 5.44, 4.99], [5.16, 4.13, 10.28], [9.15, 9.4, 9.67], [10.06, 7.32, 0.99], [4.47, 7.32, 7.11]], "O": [[9.98, 5.28, 0.24], [4.42, 7.94, 1.87], [7.65, 10.76, 9.09], [9.36, 9.26, 0.82], [0.96, 3.12, 1.04], [2.86, 7.35, 5.56], [8.71, 7.42, 9.86], [1.69, 0.2, 0.38], [9.08, 3.97, 2.81], [7.02, 9.52, 5.78], [6.3, 2.84, 8.85], [2.6, 0.34, 8.81], [1.03, 9.8, 5.48], [1.31, 8.91, 8.02], [10.21, 9.84, 3.49], [2.99, 6.56, 8.37], [6.86, 0.47, 1.3], [3.63, 3.02, 9.08], [10.7, 10.71, 9.42], [8.9, 2.53, 10.83], [7.27, 5.1, 9.86], [4.34, 9.52, 7.11], [8.95, 8.93, 7.43], [4.95, 6.15, 10.71], [8.15, 5.98, 7.23], [3.44, 5.82, 3.46], [10.57, 6.66, 2.91], [9.67, 3.65, 5.38], [0.35, 5.93, 9.08], [6.58, 3.78, 5.75], [0.15, 6.6, 5.61], [1.36, 3.86, 3.74], [6.28, 1.35, 3.91], [1.07, 1.69, 6.27], [8.43, 7.15, 4.68], [3.59, 4.17, 5.73], [3.76, 1.05, 6.06], [6.25, 7.86, 8.31], [0.58, 2.99, 9.24], [6.43, 3.15, 0.86], [6.21, 8.92, 10.88], [1.28, 1.17, 3.53], [6.37, 5.16, 3.15], [6.45, 1.02, 6.7], [9.17, 1.28, 3.77], [1.3, 4.66, 6.9], [3.49, 9.07, 10.18], [8.93, 3.69, 8.13], [1.78, 8.62, 2.95], [1.05, 8.13, 0.11], [4.49, 9.64, 3.81], [5.18, 0.67, 9.73], [5.22, 5.18, 7.85], [10.33, 0.81, 1.54], [7.04, 9.15, 2.81], [3.94, 2.94, 0.8], [7.76, 6.52, 1.25], [4.25, 0.39, 1.6], [4.2, 3.11, 3.44], [2.32, 5.39, 0.47], [5.7, 6.79, 5.41], [9.24, 1.12, 6.47]], "Sn": [[5.15, 4.79, 4.61], [7.55, 7.69, 6.46], [3.49, 7.93, 3.69], [7.03, 4.32, 7.67], [5.42, 1.97, 2.19], [5.47, 9.72, 1.72], [0.77, 4.52, 10.51], [6.76, 7.03, 10.42], [1.55, 9.71, 9.82], [8.0, 10.71, 7.12]]}}, "density": {"method": "The volume that VASP's r²SCAN+rVV10 gave after the learned potential's quench.", "known_error": "It was 4% from the measured density (root mean square) in 45 oxide glasses and dense films.", "g_per_cm3": 6.85}, "thermal_conductivity": {"method": "Calculated by the harmonic theory of Allen and Feldman, in r²SCAN+rVV10 without spin, by our plane-wave PAW DFT code. That relaxed the cell's atoms again at its volume, to 0.003 eV/Å, and found its force constants by perturbation theory, at 500 eV and Γ. They were interpolated to 4×4×4 wavevectors, with the long-ranged forces of the Born charges. A mode's diffusivity sums its couplings to the others by the heat flux, and we gave that sum's delta function a Gaussian's standard deviation of 1 meV, which is four spacings of the lower half of the modes. The modes have Bose–Einstein statistics, and the structure is frozen at every temperature. Anharmonicity, the long free paths of sound waves, any electrons' heat and a film's interfaces are left out.", "known_error": "It usually reads low, and it failed its check on films. For about 55 bulk oxide glasses at room temperature, it gave a median 0.8 of the measured value, and 0.65 to 1.1 for eight in ten. About a quarter of those were measured as diffusivities, which we multiplied by our own heat capacities. For 19 oxide and nitride films the median was 0.8 too, but that range was 0.5 to 1.6, and it predicted the changes between one laboratory's films no better than assuming none. In–Zn and In–Ga–Zn oxides read 0.45 to 0.75, and no oxide of Hf or Zr could be checked. Other temperatures are nearly unchecked, and the cold values can be much lower still, as Si₃N₄'s was at 100 K.", "at_300_k_w_per_m_k": 0.786, "along_x_y_and_z_at_300_k_w_per_m_k": [0.753, 0.819, 0.786], "by_temperature_w_per_m_k": {"100 K": 0.44, "150 K": 0.578, "200 K": 0.674, "250 K": 0.74, "300 K": 0.786, "400 K": 0.841, "500 K": 0.871, "600 K": 0.889}}, "dielectric_response": {"method": "Perturbation theory in r²SCAN+rVV10 by our DFT code, on a shifted 2×2×2 mesh, with the ions' part from the harmonic modes at Γ. One soft mode can dominate that part in a cell.", "known_error": "These weren't themselves checked against measurements. In 356 oxide cells both constants were a median 2% above those of a method in VASP, whose static constant erred by about 25% against measured oxides. That one was 1.6 to 1.8 times too high for five of nine films with much La or Zr, and only 0.4 to 0.6 of the four highest measured constants, those of Nb₂O₅, SrTa₂O₆, LaLuO₃ and a bismuth borate.", "electronic_dielectric_constant": 4.54, "static_dielectric_constant": 17.4, "mean_born_charges_e": {"In": 3.31, "O": -2.13, "Sn": 3.96}}, "notes_on_the_results": {"remarks": ["1 of the 6 melts showed Bragg peaks at first, and ended amorphous only when cooled again, faster."]}, "run_times": ["r²SCAN+rVV10 relaxation, perturbation theory with a field and Allen–Feldman sums in our DFT code (100 atoms): 637 s on 16 vCPUs (AMD EPYC)."]}